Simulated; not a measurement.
{"formula": "GeAt2", "space_group": "P-3m1", "property": "spin–orbit splittings at the band edges", "method": {"name": "r²SCAN with spin–orbit coupling", "program": "dft", "known_error": "In our tests on 11 semiconductors with no atom heavier than tellurium, r²SCAN's split-off energies were typically 5% under the measured ones (in Carrier and Wei, arXiv:cond-mat/0403409), while its gaps are usually too narrow, and its spin splittings have had only one test against measurement (Sakano et al., arXiv:1205.3005)."}, "notes": ["The bands, and so the gap, were made self-consistent with spin–orbit coupling, with no atom moved.", "The crystal has an inversion, which with time reversal keeps every level twofold, so no band's spins are split.", "The remaining notes are on the crystal's structure and ground state.", "Nearly all the compounds of At from which the hull is built are copies of like elements' compounds, so a missing competing phase is likelier than usual.", "Spin–orbit coupling, left out unless a result names it, is strong in At. In our r²SCAN tests it raised four astatides' formation energies by 0.2 eV per At atom, lowered KAtF₄'s by as much, and narrowed the astatides' gaps by up to 0.9 eV.", "The gap in r²SCAN+rVV10 is typically 20 to 30% too narrow, by our tests.", "With spin–orbit coupling a gap in r²SCAN+rVV10 is usually too narrow, so it needn't be nearer the real one than the gap without."], "values": {"r²SCAN_gap_without_the_coupling_eV": 1.49, "r²SCAN_gap_with_the_coupling_eV": 0.9, "valence_top_at": "A", "conduction_bottom_at": "A", "valence_spin_splitting_meV": 0, "valence_spin_splitting_coefficient_α_eV_Å": 0, "conduction_spin_splitting_meV": 0, "conduction_spin_splitting_coefficient_α_eV_Å": 0}, "structure": {"cell": {"a": 4.315, "c": 7.034}, "sites": [["Ge", "1a", 0, 0, 0], ["At", "2d", "1/3", "2/3", 0.2578]], "relaxed_in": "r²SCAN+rVV10", "starting_structure": "a guess, made by putting other elements into another crystal's structure, with its cell estimated from like compounds, by learned potentials and a fit to DFT's volumes"}, "ground_state": {"method": "r²SCAN+rVV10", "program": "dft", "energy_above_hull_meV_per_atom": 0, "magnetic_order": "none"}, "notes_on_the_results": {"notes": ["Without the coupling, neither edge is a threefold level that lies clear of the other bands, so no split-off energy is given."]}, "run_times": {"this_property": ["r²SCAN single point, 2 runs (3 atoms): 6 s (108 k-points) and 14 s (450 k-points) on 4 vCPUs (Intel Xeon).", "r²SCAN single point with band energies, 5 runs (3 atoms, 108 k-points): from 7 s (bands at 15 k-points) to 13 s (bands at 70 k-points) on 4 vCPUs (Intel Xeon), summing to 44 s.", "r²SCAN+SOC single point with band energies (3 atoms, 108 k-points, with a search for the band edges over many further k-points): 2.0 min on 4 vCPUs (Intel Xeon).", "Together these used 12 vCPU-minutes."]}}